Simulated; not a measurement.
{"formula": "Sr2Pa2O5Se2", "space_group": "I4/mmm", "property": "effective masses", "method": {"name": "r²SCAN without spin–orbit coupling or phonons, as the bare bands' conductivity masses, averaged over each edge's carriers at 300 K", "program": "The DFT code and BoltzTraP2 26.3.1"}, "notes": ["A carrier's mass is the harmonic mean over directions.", "The distance to the next band is the least at one k-point, among the states within 0.1 eV of the edge.", "A density-of-states mass gives the effective density of states at 300 K, and can lie under the conductivity mass where a band isn't parabolic.", "Values are capped at 50 mₑ. A heavier mass is only rough, and the interpolation's noise can make it far too light.", "In reality an actinide's 5f bands are much changed by spin–orbit coupling and by correlation, which are left out, so the figures for any edge that is made of them are only a rough guide.", "Coordinates of k are in the reciprocal axes of the conventional cell.", "The remaining notes are on the crystal's structure and ground state.", "Few compounds of Pa have been made, so a missing competing phase is likelier than usual.", "Where empty 5f levels set the gap, that in r²SCAN can be far narrower than a hybrid functional's, and we haven't tested it against measurement.", "With spin–orbit coupling a gap in r²SCAN is usually too narrow, so it needn't be nearer the real one than the gap without."], "caution": "Some of these results are doubtful; see the notes after them.", "values": {"electron_mass_mₑ": 13, "electron_masses_by_direction_mₑ": {"in the ab plane": 8.4, "along c": "over 50"}, "electron_density_of_states_mass_mₑ": 8.7, "effective_density_of_conduction_states_at_300_K_per_cm3": 6.4e+20, "conduction_bottom_at": "zone-boundary point k = (0.5, 0.5, 0)", "distance_to_the_next_conduction_band_eV": 0.06, "hole_mass_mₑ": 1.1, "hole_masses_by_direction_mₑ": {"in the ab plane": 0.75, "along c": "over 50"}, "hole_density_of_states_mass_mₑ": 3.5, "effective_density_of_valence_states_at_300_K_per_cm3": 1.7e+20, "valence_top_at": "Γ", "distance_to_the_next_valence_band_eV": 0.0}, "structure": {"cell": {"a": 4.303, "c": 25.338}, "sites": [["Sr", "4e", 0, 0, 0.3255], ["Pa", "4e", 0, 0, 0.0834], ["O", "2a", 0, 0, 0], ["O", "8g", 0, 0.5, 0.097], ["Se", "4e", 0, 0, 0.1983]], "relaxed_in": "r²SCAN", "starting_structure": "a calculated one from the Alexandria database"}, "ground_state": {"method": "r²SCAN", "program": "dft", "energy_above_hull_meV_per_atom": 58, "magnetic_order": "none"}, "notes_on_the_results": {"notes": ["Electrons, whose edge lies at the zone-boundary point k = (0.5, 0.5, 0): 8.43 mₑ in the ab plane and 17000 along c, with a harmonic mean of 12.6. Their density-of-states mass, with all bands and valleys, is 8.69 mₑ. At the edge's own wavevector, the next band lies 0.13 eV higher. Among the states within 0.1 eV of the edge, that vertical distance falls to about 0.06 eV.", "Holes, whose edge lies at Γ: 0.75 mₑ in the ab plane and over 1200 along c, with a harmonic mean of 1.13. Their density-of-states mass, with all bands and valleys, is 3.52 mₑ. Two bands meet at the edge, to within 5 meV.", "HSE06 puts the valence top at zone-boundary point k = (0, 0, 1), so the holes' masses may differ from these."], "on_the_method": {"known_error": "We have no test on bands as narrow as its electrons', whose masses depend strongly on the functional, and whose real carriers often hop as small polarons."}}, "run_times": {"this_property": ["r²SCAN single point with band energies, 2 runs (11 atoms, 49 k-points): 11 s (bands at 1 k-point) and 18 s (bands at 35 k-points) on 4 vCPUs (Intel Xeon).", "r²SCAN single point with band energies, 5 runs (11 atoms, 49 k-points): from 7 s (bands at 178 k-points) to 34 s (bands at 145 k-points) on 16 vCPUs, summing to 70 s.", "BoltzTraP2, band interpolation and Boltzmann transport (11 atoms, 11 bands, 489 irreducible k-points): 16 s on 4 vCPUs (Intel Xeon).", "Together these used 22 vCPU-minutes."]}}